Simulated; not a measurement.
{"formula": "BaNiIrO6", "space_group": "P312", "property": "barrier to an ion's migration", "of": {"ion": "O", "charge": -2, "mechanism": "interstitial", "path": "the easiest"}, "method": {"name": "a search for hops in the learned potential PET-OMat, which gave no path to be calculated in r²SCAN+U (U = 2.4 eV on Ni)", "program": "UPET 0.3.1 and ASE 3.30", "known_error": "For insulators' own interstitials we have compared only four barriers with measurements, and plain r²SCAN was 0.2 to 0.4 eV too low for F in three fluorites, and 0.06 for Ag in AgBr; none of those tests was on a magnet."}, "notes": ["Within one search, any second potential only recalculates the energies, with no atom moved, and its figures aren't given here.", "The values leave out spin–orbit coupling.", "The remaining notes are on the crystal's structure and ground state.", "The magnetic orders were compared without spin–orbit coupling, which is strong on Ir, and can change which is lowest.", "r²SCAN+U can choose the wrong magnetic order, or give one to a crystal that really has none."], "caution": "Some of these results are doubtful; see the notes after them.", "structure": {"cell": {"a": 5.035, "c": 5.815}, "sites": [["Ba", "1a", 0, 0, 0], ["Ni", "1d", "1/3", "2/3", 0.5], ["Ir", "1f", "2/3", "1/3", 0.5], ["O", "6l", 0.3713, -0.0082, 0.6799]], "relaxed_in": "r²SCAN+U (U = 2.4 eV on Ni)", "starting_structure": "a calculated one from the Alexandria database"}, "values": {"barrier_eV": null}, "ground_state": {"method": "r²SCAN+U", "program": "dft", "energy_above_hull_meV_per_atom": 64, "magnetic_order": "antiferromagnetic"}, "notes_on_the_results": {"notes": ["No barrier is given, since the perfect crystal is unstable in the learned potential PET-OMat: relaxed from small random shifts, its atoms end up to 0.5 Å from their sites, and its energy falls by 9 meV per atom, which is too far for the search to follow hops between those sites. That rests on structures that the potential relaxed and DFT didn't.", "The remaining notes are on the crystal's structure and ground state.", "In its magnetic order, a distortion shifts atoms by up to 0.01 Å, which is averaged out in the structure that is given.", "The crystal has moments on Ir, which has no U, and in our tests on such compounds the gap in r²SCAN+U was typically a third of HSE06's."]}, "run_times": {"this_property": ["The learned potential PET-OMat, relaxations and nudged elastic bands for an interstitial's hops, unfinished (73 atoms): 21 s on 16 vCPUs (AMD EPYC)."]}}